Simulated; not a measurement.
{"formula": "SrY2Ag2", "space_group": "P4/mbm", "property": "relaxed structure and formation energy", "method": {"name": "r²SCAN", "program": "dft", "known_error": "On alloys and other crystals with few anions or none in our tests, it missed measured formation enthalpies by 0.05 eV per atom and volumes by 1.5% on average. Its competing phases and elements may have used any of our builds. Put on one zero, their energies agreed within 0.13 meV per atom in nine of ten, but about one magnetic run in fifty ended in another state."}, "notes": ["A learned potential took the relaxation's first steps, and DFT finished it. No distortion of lower symmetry was looked for, except any that an order of spins or orbitals brings, so the crystal may be unstable against one.", "The hull is built from a list of measured and predicted phases of these elements, in the same method. Most of those were relaxed by a learned potential and then loosely by DFT, which in a few left the potential's cell as it was.", "In our tests the cohesive energies of 22 transition metals missed by 0.4 eV per atom on average, and a compound carries its elements' errors in proportion.", "The states at the Fermi level are averaged over about 0.1 eV.", "The formation energy is relative to fcc Sr (ferromagnetic in r²SCAN, unlike the real metal; the moments lower that metal by about 8 meV per Sr atom), hcp Y (ferromagnetic in r²SCAN, unlike the real metal; the moments lower that metal by about 40 meV per Y atom) and fcc Ag.", "Our list of phases has no other structure of this formula, so none was compared."], "structure": {"cell": {"a": 8.466, "c": 3.97}, "sites": [["Sr", "2a", 0, 0, 0], ["Y", "4h", 0.1539, 0.6539, 0.5], ["Ag", "4g", 0.3723, 0.8723, 0]], "relaxed_in": "r²SCAN", "before_relaxation": {"source": "a calculated one from the Alexandria database", "space_group": "P4/mbm", "cell": {"a": 8.607, "c": 3.875}, "sites": [["Sr", "2a", 0, 0, 0], ["Y", "4h", 0.1541, 0.6541, 0.5], ["Ag", "4g", 0.3711, 0.8711, 0]]}}, "values": {"formation_energy_eV_per_atom": -0.125, "energy_above_hull_meV_per_atom": 134, "cohesive_energy_eV_per_atom": 3.28, "band_gap_eV": 0.0, "states_at_fermi_level_per_eV_per_atom": 1.04, "unenhanced_sommerfeld_coefficient_mJ_per_K2_per_mol_of_atoms": 2.44, "density_g_per_cm3": 5.62, "volume_Å3_per_atom": 28.46, "magnetic_order": "none", "dimensions_of_bonding": 3, "is_polar": false, "nearest_neighbours_Å": {"Ag–Ag": 3.06, "Y–Ag": 3.11, "Sr–Ag": 3.33}, "neighbours": {"Sr": "4 Ag at 3.33 Å, 8 Y at 3.77 Å and 2 Sr at 3.97 Å", "Y": "6 Ag (4 at 3.11 and 2 at 3.28 Å), 1 Y at 3.69 Å and 4 Sr at 3.77 Å", "Ag": "1 Ag at 3.06 Å, 6 Y (4 at 3.11 and 2 at 3.28 Å) and 2 Sr at 3.33 Å"}, "lowest_mixture_of_other_formulas": [{"formula": "YAg", "space_group": "Pm-3m", "share_of_atoms": 0.8, "formation_energy_eV_per_atom": -0.323, "structure_is_from": "the Materials Project"}, {"formula": "Sr", "share_of_atoms": 0.2}], "energy_above_that_mixture_meV_per_atom": 134}, "notes_on_the_results": {"notes": ["No lower state came from starting with parallel or opposed spins."]}, "run_times": {"relaxation_and_ground_state": ["The learned potential PET-MAD, first guess at the structure, which DFT may not use (10 atoms): 19 s on 4 vCPUs (AMD EPYC).", "r²SCAN single point, 14 runs: from 10 s (10 atoms, 108 k-points, light settings) to 5.6 min (20 atoms, 54 k-points, spin-polarised, light settings) on 4 vCPUs (Intel Xeon), summing to 18 min.", "r²SCAN single point, 2 runs (20 atoms, 54 k-points, spin-polarised, light settings): 1.7 to 1.8 min each on 16 vCPUs (Intel Xeon).", "r²SCAN relaxation (10 atoms, 126 k-points, 5 steps): 22 s on 4 vCPUs (Intel Xeon).", "r²SCAN single point with band energies (10 atoms, 160 k-points, bands at 103 k-points): 7 s on 16 vCPUs (AMD EPYC).", "Together these used 2.2 vCPU-hours."]}}